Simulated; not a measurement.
{"formula": "TaO2Cl", "space_group": "Cmcm", "property": "effective masses", "method": {"name": "r²SCAN+rVV10 without spin–orbit coupling or phonons, as the bare bands' conductivity masses, averaged over each edge's carriers at 300 K", "program": "The DFT code and BoltzTraP2 26.3.1", "known_error": "In our tests against HSE06 with spin–orbit coupling, r²SCAN's mean masses were 8% off for the electrons of 12 semiconductors and 13% off for the holes of nine, which were mostly too light."}, "notes": ["The layers lie in the ac plane.", "A carrier's mass is the harmonic mean over directions.", "The distance to the next band is the least at one k-point, among the states within 0.1 eV of the edge.", "Spin–orbit coupling on its heavy atoms can change the masses markedly.", "Values are capped at 50 mₑ. A heavier mass is only rough, and the interpolation's noise can make it far too light.", "Coordinates of k are in the reciprocal axes of the conventional cell.", "The remaining notes are on the crystal's structure and ground state.", "The gap in r²SCAN+rVV10 is typically 20 to 30% too narrow, by our tests."], "caution": "Some of these results are doubtful; see the notes after them.", "values": {"electron_mass_mₑ": 0.51, "electron_masses_by_direction_mₑ": {"along a": 0.28, "along c": 0.44, "along b": "over 50"}, "electron_mass_within_layers_mₑ": 0.34, "electron_density_of_states_mass_mₑ": 1.4, "effective_density_of_conduction_states_at_300_K_per_cm3": 4.1e+19, "conduction_bottom_at": "zone-boundary point k = (0, 1, 0)", "distance_to_the_next_conduction_band_eV": 0.24, "hole_mass_mₑ": 2.5, "hole_masses_by_direction_mₑ": {"along a": 1.0, "along c": 6.8, "along b": 12}, "hole_mass_within_layers_mₑ": 1.8, "hole_density_of_states_mass_mₑ": 4.1, "effective_density_of_valence_states_at_300_K_per_cm3": 2.1e+20, "valence_top_at": "zone-boundary point k = (0, 1, 0)", "distance_to_the_next_valence_band_eV": 0.02}, "structure": {"cell": {"a": 3.805, "b": 18.129, "c": 3.657}, "sites": [["Ta", "4c", 0, 0.0792, 0.25], ["O", "4c", 0, 0.5908, 0.25], ["O", "4c", 0, 0.9657, 0.25], ["Cl", "4c", 0, 0.8173, 0.25]], "relaxed_in": "r²SCAN+rVV10", "starting_structure": "a calculated one from the Open Quantum Materials Database"}, "ground_state": {"method": "r²SCAN+rVV10", "program": "dft", "energy_above_hull_meV_per_atom": 9, "magnetic_order": "none"}, "notes_on_the_results": {"notes": ["Electrons, whose edge lies at the zone-boundary point k = (0, 1, 0): 0.28 mₑ along a, 0.44 along c and 29000 along b, with a harmonic mean of 0.51. Within the layers the mass runs from 0.28 mₑ along a to 0.44 along c, with a harmonic mean of 0.34. Their density-of-states mass, with all bands and valleys, is 1.38 mₑ. At the edge's own wavevector, the next band lies 0.33 eV higher. Among the states within 0.1 eV of the edge, that vertical distance falls to about 0.24 eV.", "With spin–orbit coupling the valence top is at Γ, so the holes' masses may differ from these."]}, "run_times": {"this_property": ["r²SCAN+rVV10 single point with band energies, 3 runs (8 atoms, 80 k-points): from 7 s (bands at 2 k-points) to 14 s (bands at 85 k-points) on 4 vCPUs (Intel Xeon), summing to 29 s.", "r²SCAN+rVV10 single point with band energies, 4 runs (8 atoms, 80 k-points): from 5 s (bands at 274 k-points) to 23 s (bands at 320 k-points) on 16 vCPUs, summing to 41 s.", "BoltzTraP2, band interpolation and Boltzmann transport (8 atoms, 6 bands, 608 irreducible k-points): 55 s on 4 vCPUs (AMD EPYC).", "Together these used 17 vCPU-minutes."]}}